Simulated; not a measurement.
{"formula": "MgHg2CdTe4", "space_group": "I-42m", "property": "point defect", "of": {"defect": "Te vacancy"}, "method": {"name": "HSE06 supercell at one k-point, with the atoms held where r²SCAN+rVV10 left them after a search in PBEsol, and corrected for its size", "program": "VASP 6.6.1, with our DFT code for the band gap and the permittivities, and pydefect 0.10.1 for the correction", "known_error": "Seven anion vacancies' levels were 0.5 eV from measured ones on average."}, "notes": ["Charges from +2 to −2 were calculated, in a supercell of 48 atoms whose images lie 12.2 Å apart. There, at one mean-value k-point, away from Γ, VASP relaxed 15 defect structures with PBEsol, and then, with r²SCAN+rVV10, the best at each charge that the defect held. A relaxation stops, often at its first step in the second functional, once it is predicted to gain under 4 meV more in the first or 8 meV in the second, and that gain is counted. One that runs out of steps may have up to 50 meV left. The size correction (after Kumagai and Oba) uses a static permittivity of 13.0 to 15.5 by axis.", "Only the nearest neighbours are listed, so longer bonds may be left out.", "The remaining notes are on the crystal's structure and ground state.", "The ground state's two gaps alone don't show whether spin–orbit coupling has inverted the bands.", "Without spin–orbit coupling, a narrow gap in r²SCAN+rVV10 of a compound of Sb, Te, Hg or Tl can be too wide as well as too narrow.", "With spin–orbit coupling a gap in r²SCAN+rVV10 is usually too narrow, unless the bands are inverted, so it needn't be nearer the real one than the gap without."], "caution": "Some of these results are doubtful; see the notes after them.", "values": {"host_band_gap_eV": 1.11, "stable_charges": [2, 0, -2], "transition_levels": [{"charges": "+2/0", "above_valence_band_eV": 0.86, "below_conduction_band_eV": 0.25}, {"charges": "0/-2", "above_valence_band_eV": 1.08, "below_conduction_band_eV": 0.04}]}, "structure": {"cell": {"a": 6.513, "c": 12.954}, "sites": [["Mg", "2a", 0, 0, 0], ["Hg", "4d", 0, 0.5, 0.25], ["Cd", "2b", 0, 0, 0.5], ["Te", "8i", 0.2475, 0.2475, 0.1231]], "relaxed_in": "r²SCAN+rVV10", "starting_structure": "a calculated one from the Alexandria database"}, "ground_state": {"method": "r²SCAN+rVV10", "program": "our DFT code", "energy_above_hull_meV_per_atom": 11, "magnetic_order": "none"}, "notes_on_the_results": {"notes": ["VASP then ran HSE06 on four of the defect's structures and on the perfect cell, with the atoms held. Those are the states that were stable in r²SCAN or might become so, and the hybrid hasn't tested any other charge. The valence-band top is the perfect cell's highest level, moved by r²SCAN's step from its k-point to the true top, and the gap of 1.1 eV is HSE06's by our DFT code. These values leave out spin–orbit coupling, which narrows the ground state's gap by 0.24 eV.", "As the Fermi level rises through the gap, the defect's charge goes from +2 to 0, then −2. (+2/0) lies 0.86 eV above the valence-band top and 0.25 eV below the conduction-band bottom. It takes more than one electron at once (negative U), and there the charge +1 lies 0.23 eV higher by a hydrogen-like estimate. (0/−2) lies 1.08 eV above the valence-band top and 0.04 eV below the conduction-band bottom. It takes more than one electron at once (negative U), and there the charge −1 lies 0.35 eV higher.", "Counting from the valence-band top, the study from r²SCAN+rVV10's energies, in the same gap, has (+2/0) at 0.60 eV; (0/−2) at 0.85 eV.", "At a charge of +2, its nearest Mg (at first 2.78 Å away) moves about 0.65 Å outwards, its nearest Cd (at first 2.82 Å away) moves about 0.65 Å outwards, and its 2 nearest Hg (at first 2.83 Å away) move about 0.7 Å outwards. At a charge of 0, one Hg atom nearby moves 1.3 Å towards the site, and then has 1 Hg at 2.80 Å and 3 Te at 3.16 to 3.23 Å, while one other Hg atom moves 0.7 Å towards the site. At a charge of −2, one Hg atom nearby moves 1.8 Å towards the site, and then has 1 Mg at 2.74 Å, 2 Te at 3.21 to 3.26 Å and 1 Hg at 3.23 Å, while one other Hg atom moves 1.8 Å towards the site.", "That near the conduction-band bottom, and at so high a charge, (0/−2) may not lie in the gap at all, given the error of the correction for the cell's size."]}, "run_times": {"this_property": ["Our DFT code, r²SCAN single point, 2 runs (8 atoms): 9 s (32 k-points) and 15 s (147 k-points) on 4 vCPUs (AMD EPYC).", "Our DFT code, r²SCAN single point with band energies, 3 runs (8 atoms, 75 k-points): from 11 s (bands at 3 k-points) to 27 s (bands at 61 k-points) on 4 vCPUs (AMD EPYC), summing to 50 s.", "Our DFT code, HSE06 single point (8 atoms, 75 k-points): 44 s on 16 vCPUs (AMD EPYC).", "Our DFT code, r²SCAN DFPT Γ-point phonons, permittivity and Born charges with their ground state (8 atoms, 147 k-points, further k-points of its own for the field's response): 89 s on 16 vCPUs (AMD EPYC).", "pydefect, finite-size charge corrections, 18 runs: 2 to 5 s each on 4 vCPUs, summing to 49 s.", "Its runs, timed or not, include those on the perfect crystal, and the semilocal search for the defect's structures."]}}